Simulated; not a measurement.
{"formula": "Rb2SnSi3O9", "space_group": "P6_3/m", "property": "lattice thermal conductivity", "of": {"temperature_K": 600}, "method": {"name": "the phonons' Boltzmann equation with three-phonon, four-phonon and isotope scattering, and wave-like tunnelling between branches, on forces from r²SCAN", "program": "The DFT code, phono3py 4.13 and FourPhonon 1.3, with our own scripts for the force constants", "known_error": "In our test of r²SCAN near 300 K on 7 crystals with such strongly damped phonons, it was typically a factor of 1.4 from the measured value, and mostly too low."}, "notes": ["The conductivity is a mean over directions, for the perfect lattice as it is at 0 K, whether or not that survives to this temperature.", "The force constants were fitted to the forces in 48 randomly displaced supercells, with Born charges found by perturbation theory with r²SCAN.", "The strongest bonds set the cubic forces' share, which says little of a loosely held atom.", "The carriers' medians are weighted by the heat that each mode carries, and that of the free path needn't be the product of the other two. These medians follow whichever modes still carry the heat, so more scattering can raise them.", "Branches are counted from the lowest at each wavevector.", "The phonons' mesh has 245 wavevectors, and a listed mode's share of the heat is that of all its equivalent wavevectors together. The modes nearest Γ also stand for the longer waves that the mesh misses, so their shares, and those of the lowest frequencies, depend on the mesh. The four-phonon rates are sampled at random, so the lifetime and share of a mode that is scattered mostly that way can be far off.", "Tunnelling between branches is in the conductivity, and is left out of the shares of the heat and of the medians.", "An element's sites are numbered in the order in which the structure lists them.", "Wavevectors q are in the reciprocal axes of the conventional cell.", "The values leave out spin–orbit coupling.", "The remaining notes are on the crystal's structure and ground state.", "The gap in r²SCAN is typically 20 to 30% too narrow, by our tests."], "caution": "Some of these results are doubtful; see the notes after them.", "values": {"conductivity_W_per_m_K": 1.5, "conductivity_by_axis_W_per_m_K": {"a": 1.4, "b": 1.4, "c": 1.7}, "isotopically_pure_conductivity_W_per_m_K": 1.5, "conductivity_in_100_nm_grains_W_per_m_K": 1.4, "conductivity_by_axis_within_one_100_nm_grain_W_per_m_K": {"a": 1.3, "b": 1.3, "c": 1.6}, "frequency_below_which_heat_is_carried_in_100_nm_grains_cm-1": {"50%": 59, "90%": 432}, "percent_of_heat_by_the_lowest_three_branches_in_100_nm_grains": 55, "lattice_thermal_diffusivity_mm2_per_s": 0.6, "isochoric_heat_capacity_MJ_per_m3_K": 2.55, "heat_carriers": {"median_free_path_nm": 12, "median_speed_km_per_s": 3.0, "median_lifetime_ps": 3.2, "percent_of_heat_capacity_that_carries_half_the_heat": 0.42}, "frequency_below_which_heat_is_carried_cm-1": {"50%": 54, "90%": 370}, "percent_of_heat_by_frequency_cm-1": {"0 to 100": 67, "100 to 200": 14, "200 to 300": 6, "300 to 400": 2, "400 to 500": 3, "500 to 600": 1, "over 600": 5}, "percent_of_heat_by_branch": {"1": 13, "2": 28, "3": 20, "4": 1, "5": 0, "6": 0, "7 to 90": 37}, "modes_that_carry_the_most_heat": [{"branch": 2, "at": "q = (1/7, 0, 1/5)", "equivalent_wavevectors": 12, "frequency_cm-1": 36, "speed_km_per_s": 3.2, "lifetime_ps": 10, "percent_of_heat": 9.1}, {"branch": 2, "at": "q = (1/7, 0, 0)", "equivalent_wavevectors": 6, "frequency_cm-1": 28, "speed_km_per_s": 3.4, "lifetime_ps": 14, "percent_of_heat": 8.3}, {"branch": 3, "at": "q = (1/7, 0, 0)", "equivalent_wavevectors": 6, "frequency_cm-1": 46, "speed_km_per_s": 5.6, "lifetime_ps": 5.1, "percent_of_heat": 8.1}, {"branch": 3, "at": "q = (1/7, 0, 1/5)", "equivalent_wavevectors": 12, "frequency_cm-1": 59, "speed_km_per_s": 4.7, "lifetime_ps": 3.3, "percent_of_heat": 6.1}, {"branch": 1, "at": "q = (1/7, 0, 1/5)", "equivalent_wavevectors": 12, "frequency_cm-1": 35, "speed_km_per_s": 3.0, "lifetime_ps": 6.1, "percent_of_heat": 4.6}, {"branch": 3, "at": "q = (0, 0, 1/5)", "equivalent_wavevectors": 2, "frequency_cm-1": 43, "speed_km_per_s": 6.0, "lifetime_ps": 6.6, "percent_of_heat": 3.7}, {"branch": 1, "at": "q = (1/7, 0, 0)", "equivalent_wavevectors": 6, "frequency_cm-1": 26, "speed_km_per_s": 3.2, "lifetime_ps": 5.7, "percent_of_heat": 2.9}, {"branch": 2, "at": "q = (1/7, 1/7, 1/5)", "equivalent_wavevectors": 12, "frequency_cm-1": 50, "speed_km_per_s": 2.7, "lifetime_ps": 5.2, "percent_of_heat": 2.6}], "heat_capacity_weighted_anharmonic_linewidth_percent_of_frequency": 5.5, "that_linewidth_without_four_phonon_scattering_percent": 3.6, "cubic_forces_at_classical_thermal_displacements_percent_of_harmonic": 20, "four_phonon_percent_of_heat_carrying_phonons_scattering": 26, "tunnelling_percent_of_conductivity": 43}, "structure": {"cell": {"a": 7.002, "c": 10.079}, "sites": [["Rb", "4f", "1/3", "2/3", 0.0595], ["Sn", "2b", 0, 0, 0], ["Si", "6h", 0.3834, 0.1369, 0.25], ["O", "6h", 0.4959, 0.4073, 0.25], ["O", "12i", 0.0322, 0.7769, 0.6141]], "relaxed_in": "r²SCAN", "starting_structure": "a measured one from the Crystallography Open Database"}, "ground_state": {"method": "r²SCAN", "program": "dft", "energy_above_hull_meV_per_atom": 0, "magnetic_order": "none"}, "notes_on_the_results": {"notes": ["The conductivity would be 27% higher without four-phonon scattering, and unchanged in the relaxation-time approximation.", "Our own correction for the longest sound waves, which phono3py's mesh samples poorly, gives 10% of the conductivity.", "The grains' walls are taken to scatter every phonon. The conductivity in grains includes 0.65 W/(m K) of tunnelling, which was calculated again with the walls' scattering added to the modes' widths. The values by axis within one grain include tunnelling.", "Tunnelling isn't calculated again for the mean values without four-phonon scattering and with one isotope of each element, but is held at 0.65 W/(m K).", "By the fitted force constants, the lowest optical mode at Γ is 71 cm⁻¹, moving the atoms mostly along c, with 99% of its kinetic energy on Rb; and the lowest mode of the waves that double the cell, at M, is 45 cm⁻¹, with 55% of its kinetic energy on O (31% on O2 and 24% on O1) and 34% on Sn. A mode can be low because its atoms are heavy, so these shares needn't show which atom is held most loosely.", "At 600 K its phonons are strongly damped. Heat then also shifts their frequencies, which is left out, and can change the value by a third or more.", "A separate calculation of its harmonic spectrum, by frozen waves, found no imaginary mode at its own wavevectors."]}, "run_times": {"this_property": ["Drawing of randomly displaced supercells: 2 s on 4 vCPUs (AMD EPYC).", "r²SCAN single point, 42 runs: from 9 s (150 atoms, 1 k-point) to 31 s (150 atoms, 6 k-points) on 16 vCPUs (AMD EPYC), summing to 11 min.", "r²SCAN single point, 10 runs: from 13 s (90 atoms, 1 k-point) to 24 s (120 atoms, 1 k-point) on 4 vCPUs (AMD EPYC), summing to 3.1 min.", "r²SCAN DFPT permittivity and Born charges with their ground state (30 atoms, 48 k-points, further k-points of its own for the field's response): 19 s on 16 vCPUs (AMD EPYC).", "phono3py and FourPhonon, phonon Boltzmann transport with three-phonon scattering and randomly sampled four-phonon processes, after a fit of force constants to given forces (30 atoms, 245 three-phonon q-points): 4.8 min on 16 vCPUs (AMD EPYC).", "Together these used 4.4 vCPU-hours."]}}